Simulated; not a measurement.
{"formula": "HfFe6Ge6", "space_group": "P6/mmm", "property": "optical response and colour of a metal", "method": {"name": "r²SCAN", "program": "dft", "known_error": "In our tests on 21 metals, its reflectance near 633 nm missed the measured one by 4 percentage points in the median, but by 19 to 28 in copper, TiN and AuAl₂, and in an earlier test by 38 in VN."}, "notes": ["The spectrum is that of independent particles, without local fields or spin–orbit coupling. The free electrons' damping isn't calculated, but taken as 0.1 eV. The transitions between bands are smeared by 0.1 eV, and their lifetimes, which would smooth peaks and dips, are left out.", "A reflectance is a flat surface's at normal incidence, and the colour is that of its mirror reflection in daylight. They and ε are means over polarisations. The film is free-standing and has that mean ε, and the sunlight is AM1.5G. The sphere is far smaller than the wavelength, and a value for a range is a mean over photon energy. The dip is the lowest clear local minimum from 390 to 750 nm, and its place is only rough.", "These are the figures of the magnetic order that is given, and can change much with that order. The plasma energy and colour can be far off if the moments are false.", "The lowest plasmon is taken as the first energy at which ε₁ rises through zero with an ε₂ under 2, or under 5 if that zero is sharp. The strongest peak of energy loss can lie far higher. Over 8 eV ε₁ often grazes zero, so the plasmon can be many eV wide, and another zero could have counted. Its energy hasn't been tested against measurement.", "The remaining notes are on the crystal's structure and ground state.", "r²SCAN can give a metal moments that are too large, or that the real one lacks, and can choose the wrong order."], "structure": {"cell": {"a": 5.058, "c": 8.106}, "sites": [["Hf", "1a", 0, 0, 0], ["Fe", "6i", 0.5, 0, 0.2499], ["Ge", "2c", "1/3", "2/3", 0], ["Ge", "2d", "1/3", "2/3", 0.5], ["Ge", "2e", 0, 0, 0.3379]], "relaxed_in": "r²SCAN", "starting_structure": "a measured one from the Crystallography Open Database"}, "values": {"unscreened_plasma_energy_of_free_electrons_eV": 1.5, "least_unscreened_plasma_energy_over_polarisations_eV": 1.28, "polarisation_of_plasmon_and_onset": "along c", "lowest_plasmon_eV": 19.17, "interband_onset_eV": null, "reflectance_percent": {"450 nm": 47, "550 nm": 51, "633 nm": 53, "650 nm": 52}, "permittivity_at_633_nm": {"ε1": 7.7, "ε2": 25}, "dip_in_reflectance": {"wavelength_nm": 450, "reflectance_percent": 46}, "interband_ε2": {"0.5 eV": 71, "0.75 eV": 51, "1 eV": 44, "1.25 eV": 32, "1.5 eV": 25, "2 eV": 25, "3 eV": 18, "5 eV": 13}, "colour_CIELAB": {"L*": 77, "a*": 0, "b*": 4, "C*": 4}, "sunlight_absorbed_by_an_opaque_piece_percent": 45, "daylight_through_a_10_nm_film_percent": 21, "width_of_hyperbolic_range_eV": 0.0, "absorption_of_a_small_sphere_in_water_um2_per_um3": {"400 to 700 nm": 11, "700 to 1350 nm": 4.4}, "mean_interband_ε2_from_800_to_2500_nm": 43}, "ground_state": {"method": "r²SCAN", "program": "dft", "energy_above_hull_meV_per_atom": 0, "magnetic_order": "antiferromagnetic"}, "notes_on_the_results": {"notes": ["The free electrons' plasma energy is 1.50 eV (1.3 across c and 1.9 along c). The plasmon is given for light polarised along c, where the crystal conducts best. That polarisation's ε₁ first rises through zero at 0.12 eV, but with an ε₂ of 188 that is too damped to count as a plasmon. The lowest zero that is sharp, or has little loss, is the plasmon at 19.17 eV.", "Up to 8 eV, the mean ε₂ of the transitions between bands has a local peak of 72 at 0.5 eV. For light polarised along c, the ε₂ of the transitions between bands is already over 1 at 0.3 eV, the lowest energy that is looked at, so no onset is given. A clear window, in which it stays under 1 just above the plasmon, is looked for only where the plasmon lies under 5 eV.", "At 633 nm, depending on the polarisation, it reflects 50% across c and 59% along c, a contrast of 9 points.", "The absorption of a small sphere of it in water has no strong, clear peak between 0.5 and 5 eV, but rises to 40 μm² per μm³ by 5 eV. The sphere's plasmon needs ε₁ near −3.5 and a small ε₂.", "From 2.13 eV to 2.64 eV, ε₁ is negative for one polarisation and positive for another, and that is the widest of several such stretches. But to count as hyperbolic it has to be larger in size than ε₂ in both, and no such range is 0.05 eV wide. Within that stretch it comes nearest at 2.28 eV, where ε is 6.5 + 17i across c and −2.5 + 25i along c."]}, "run_times": {"this_property": ["r²SCAN single point with independent-particle optics (13 atoms, 600 k-points, 91 empty bands, spin-polarised): 2.4 h on 16 vCPUs (AMD EPYC)."]}}